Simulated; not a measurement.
{"formula": "CsMnF3", "space_group": "P6_3/mmc", "property": "magnetocrystalline anisotropy and orbital moments", "method": {"name": "r²SCAN with spin–orbit coupling, in the projected form, by second variation", "program": "dft", "known_error": "On insulators with first-row d³ or high-spin d⁵ ions in our tests, it missed the measured anisotropy by up to 0.35 meV per magnetic atom. On eight of those in the DFT code, second variation missed by up to 0.13 meV, which was half of that crystal's measured value, and gave the wrong sign for one with a tiny anisotropy. r²SCAN has no unique form for spins that can tilt. On 60 random magnets with small cells, in the DFT code but with older PAW data and coarser k-meshes, the spin–orbit part in its multicollinear form, which we trust less, differed from the projected form's by a median of 21%, and had the other sign for 6. In the projected form, second variation came within 10% of self-consistent runs for 56 of the 58 of those that had both."}, "notes": ["The anisotropy is for 0 K, and includes the dipolar energy. We haven't tested the orbital moments against measurements.", "The remaining notes are on the crystal's structure and ground state.", "In our tests on five chlorides and bromides, the gap in r²SCAN with a U was up to 1.5 eV too narrow. We have tested no fluoride, whose gap may be several eV too narrow.", "r²SCAN+U can choose the wrong magnetic order, or give one to a crystal that really has none."], "caution": "Some of these results are doubtful; see the notes after them.", "structure": {"cell": {"a": 6.235, "c": 15.131}, "sites": [["Cs", "2b", 0, 0, 0.25], ["Cs", "4f", "1/3", "2/3", 0.0975], ["Mn", "2a", 0, 0, 0], ["Mn", "4f", "1/3", "2/3", 0.6515], ["F", "6h", 0.5222, 0.0444, 0.25], ["F", "12k", 0.1654, 0.3308, 0.5791]], "relaxed_in": "r²SCAN+U (U = 1.7 eV on Mn)", "starting_structure": "a calculated one from the Materials Project"}, "values": {"anisotropy_constant_MJ_per_m3": -0.072, "anisotropy_energy_meV_per_magnetic_atom": -0.038, "easy_plane_at_right_angles_to": "c", "direction_is_clear_of_the_known_error": false, "orbital_moments_μB": {"spins along c": {"Mn1": 0.002, "Mn2": 0.002}, "spins along a": {"Mn1": 0.002, "Mn2": 0.002}}}, "ground_state": {"method": "r²SCAN+U", "program": "dft", "energy_above_hull_meV_per_atom": 0, "magnetic_order": "antiferromagnetic"}, "notes_on_the_results": {"notes": ["In the calculated order, spins are opposed in all of the Mn2–Mn2 pairs at 2.98 Å and in all of the Mn1–Mn2 pairs at 4.27 Å. An element's sites are numbered as they come in the structure. The real crystal's pattern can be another.", "Spin–orbit coupling is added to the collinear state by second variation. In r²SCAN the spin moments within atomic spheres are Mn1 ±4.27, Mn2 ±4.23 μB. This calculation leaves out the U, so its moments and gap differ from the ground state's. Without spin–orbit coupling, and on a rough k-mesh, the gap is about 4.0 eV.", "The spins come out lying in the plane at right angles to c. Along c they cost 0.0379 meV per magnetic atom more, so K = −0.072 MJ/m³. K is less than semilocal functionals usually miss by in an insulator, so which direction is easier isn't settled.", "In meV per magnetic atom, the energy along a less that along c is made of −0.0019 from spin–orbit coupling in second variation and −0.0361 from the dipolar fields between the atoms (without a sample's shape). Half the change in each element's spin–orbit energy is Cs −0.0008, Mn −0.0004, F −0.0007. That splits what two elements cause together equally between them, and would add up to the first part if second order were exact.", "Orbital moments are means over a site's atoms, projected on orthogonalised (Löwdin) atomic orbitals, in second variation, and positive where parallel to the atom's spin.", "The dipolar part is summed over the spin density of the run without spin–orbit coupling. It leaves out each atom's field on itself, taking an atom to be all the points that lie nearest to it. With touching spheres as the atoms, it would be −0.0372 meV per magnetic atom, in place of −0.0361.", "In its projected form, r²SCAN sees the spin density only along the direction that is being tested, so a tilt of the spins away from that direction has no exchange field.", "The finest k-mesh has 256 points, with a smearing of 0.05 eV. The directions are compared by their free energies at that smearing. The PAW data and the cutoff, of 627 eV, are the defaults of the DFT code."]}, "run_times": {"this_property": ["r²SCAN single point (30 atoms, 32 k-points, spin-polarised): 20 s on 8 vCPUs (Intel Xeon).", "NumPy and SciPy, dipolar sum over the spin density: 27 s on 8 vCPUs (Intel Xeon).", "r²SCAN single point with force-theorem magnetic anisotropy, continued from the converged state, 2 runs (30 atoms, 32 k-points, spin-polarised): 78 s and 2.6 min (256-point k-mesh for the non-self-consistent bands) on 8 vCPUs (Intel Xeon).", "Together these used 37 vCPU-minutes."]}}